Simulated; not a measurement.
{"formula": "C16H48Si8", "space_group": "P-1", "property": "spin–orbit splittings at the band edges", "method": {"name": "r²SCAN with spin–orbit coupling", "program": "dft", "known_error": "In our tests on 11 semiconductors with no atom heavier than tellurium, r²SCAN's split-off energies were typically 5% under the measured ones (in Carrier and Wei, arXiv:cond-mat/0403409), while its gaps are usually too narrow, and its spin splittings have had only one test against measurement (Sakano et al., arXiv:1205.3005)."}, "notes": ["The bands, and so the gap, were made self-consistent with spin–orbit coupling, with no atom moved.", "The crystal has an inversion, which with time reversal keeps every level twofold, so no band's spins are split.", "Coordinates of k are in the reciprocal axes of the conventional cell.", "The remaining notes are on the crystal's structure and ground state.", "In a crystal of molecules, the gap in r²SCAN+rVV10 was typically 35 to 45% narrower than by G₀W₀ in our tests."], "caution": "The crystal's structure or ground state is in some doubt; see the notes after the results.", "values": {"r²SCAN_gap_without_the_coupling_eV": 3.8, "r²SCAN_gap_with_the_coupling_eV": 3.8, "valence_top_at": "zone-boundary point k = (0.5, 0.5, 0)", "conduction_bottom_at": "zone-boundary point k = (0, 0.5, 0.5)", "valence_spin_splitting_meV": 0, "valence_spin_splitting_coefficient_α_eV_Å": 0, "conduction_spin_splitting_meV": 0, "conduction_spin_splitting_coefficient_α_eV_Å": 0}, "structure": {"cell": {"a": 9.045, "b": 9.031, "c": 9.686, "alpha": 77.37, "beta": 84.72, "gamma": 65.63}, "sites": [["Si", "2i", -0.0038, 0.1565, 0.0662], ["Si", "2i", 0.0476, 0.8748, 0.1619], ["Si", "2i", 0.1454, 0.1707, 0.6748], ["Si", "2i", 0.3128, 0.7001, 0.2421], ["C", "2i", 0.1061, 0.1609, 0.4906], ["C", "2i", 0.1899, 0.6939, 0.8564], ["C", "2i", 0.1298, 0.3856, 0.6723], ["C", "2i", 0.1666, 0.2226, 0.0776], ["C", "2i", 0.3497, 0.4765, 0.2565], ["C", "2i", 0.3558, 0.7263, 0.4197], ["C", "2i", 0.3591, 0.0161, 0.7203], ["C", "2i", 0.4647, 0.7481, 0.1155], ["H", "2i", -0.0088, 0.2592, 0.4489], ["H", "2i", 0.0099, 0.4784, 0.6363], ["H", "2i", 0.104, 0.0421, 0.4858], ["H", "2i", 0.1695, 0.6976, 0.7459], ["H", "2i", 0.2196, 0.567, 0.9148], ["H", "2i", 0.1248, 0.3565, 0.0379], ["H", "2i", 0.1482, 0.4006, 0.7773], ["H", "2i", 0.203, 0.1762, 0.4202], ["H", "2i", 0.2706, 0.4391, 0.3353], ["H", "2i", 0.205, 0.1968, 0.1871], ["H", "2i", 0.28, 0.6919, 0.5039], ["H", "2i", 0.2952, 0.7222, 0.8606], ["H", "2i", 0.2203, 0.4136, 0.6009], ["H", "2i", 0.3299, 0.4514, 0.1559], ["H", "2i", 0.2727, 0.1613, 0.0156], ["H", "2i", 0.3373, 0.854, 0.418], ["H", "2i", 0.3795, 0.8967, 0.6956], ["H", "2i", 0.3893, 0.9945, 0.8316], ["H", "2i", 0.4753, 0.3973, 0.2887], ["H", "2i", 0.4643, 0.7175, 0.0126], ["H", "2i", 0.4134, 0.3237, 0.8401], ["H", "2i", 0.4827, 0.6468, 0.4476], ["H", "2i", 0.4444, 0.0608, 0.6567], ["H", "2i", 0.4419, 0.8793, 0.0986]], "relaxed_in": "r²SCAN+rVV10", "starting_structure": "a measured one from the Crystallography Open Database"}, "ground_state": {"method": "r²SCAN+rVV10", "program": "dft", "energy_above_hull_meV_per_atom": 57, "magnetic_order": "none"}, "notes_on_the_results": {"notes": ["Without the coupling, neither edge is a threefold level that lies clear of the other bands, so no split-off energy is given.", "The remaining notes are on the crystal's structure and ground state.", "The crystal's relaxation moved far from the starting structure.", "Its volume ends 6% smaller than in the measured structure from which it began. The calculation leaves out thermal and zero-point expansion."]}, "run_times": {"this_property": ["r²SCAN single point, 2 runs (72 atoms): 6 s (18 k-points) and 21 s (4×4×4 k-mesh) on 16 vCPUs (AMD EPYC).", "r²SCAN single point with band energies, 2 runs (72 atoms, 18 k-points): 26 s (bands at 82 k-points) and 43 s (bands at 96 k-points) on 16 vCPUs.", "r²SCAN+SOC single point with band energies (72 atoms, 18 k-points, with a search for the band edges over many further k-points): 21 s on 16 vCPUs (AMD EPYC).", "Together these used 31 vCPU-minutes."]}}